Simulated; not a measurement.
{"formula": "BaFeSi4O10", "space_group": "P4/ncc", "property": "the elastic constants, and the bulk, shear and Young's moduli", "method": {"name": "small strains, starting from the crystal as relaxed in vdW-DF-cx", "program": "VASP 6.6.1", "run_in": "vdW-DF-cx", "as_run": ["VASP strained the relaxed crystal, in vdW-DF-cx."], "in_general": "The cell is strained slightly along each independent direction, its atoms are relaxed, and the elastic constants are read from the stresses, in the ground state's own method and magnetic order. The moduli are Hill's means for a dense polycrystal at 0 K. They say how a perfect crystal gives at first, and nothing of when it yields or breaks. Our DFT code, VASP or ABINIT gives the forces and stresses, and our own scripts fit the constants to them. Outside our DFT code they also relax the atoms, and they correct VASP's stress for its cutoff."}, "notes": ["VASP strained the relaxed crystal, in vdW-DF-cx."], "structure": {"origin_choice": 2, "cell": {"a": 7.541, "c": 16.19}, "sites": [["Ba", "4b", 0.75, 0.25, 0], ["Fe", "4c", 0.25, 0.25, 0.09], ["Si", "16g", 0.0153, 0.0663, 0.3464], ["O", "8f", 0.5305, 0.4695, 0.25], ["O", "16g", 0.0006, 0.2191, 0.8647], ["O", "16g", 0.0239, 0.118, 0.089]], "relaxed_in": "vdW-DF-cx", "starting_structure": "a measured one from the Crystallography Open Database"}, "values": {"bulk_modulus_in_GPa": null, "shear_modulus_in_GPa": null, "Young's_modulus_in_GPa": null}, "notes_on_the_results": {"notes": ["Stiffness: no result. A strained cell's calculation didn't finish."]}, "run_times": {"this_calculation": ["The learned potential PET-OMat, finite-difference Hessian to precondition DFT's relaxation, 4 runs (64 atoms): 21 to 30 s each on 4 vCPUs (AMD EPYC), summing to 1.7 min.", "VASP, vdW-DF-cx relaxation in a fixed cell for the elastic constants, 3 runs (64 atoms, 32 k-points, spin-polarised): from 3.8 h (8 steps) to 4.7 h (7 steps) on 32 vCPUs, summing to 12 h.", "VASP, vdW-DF-cx relaxation in a fixed cell for the elastic constants, unfinished (64 atoms, 32 k-points, spin-polarised): 10 h on 32 vCPUs (AMD EPYC).", "Together these used 717 vCPU-hours."]}}